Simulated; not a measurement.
{"formula": "GdNiSi2", "space_group": "Cmcm", "property": "electric field gradients and quadrupole couplings", "method": {"name": "r²SCAN", "program": "our DFT code", "known_error": "In our tests on 74 crystals, none a known magnet or with a U, 83 quadrupole couplings lay typically 10% from the measured ones, but small ones can be far off, and in four salts with nearly degenerate d orbitals Fe's Mössbauer splittings were mostly 1.6 to 3 times too large."}, "notes": ["The gradients are for atoms at rest. Vzz is the tensor's principal value of largest size. A coupling is the size of eQVzz/h, for the isotope's tabulated quadrupole moment Q (Stone, IAEA, INDC(NDS)-0833, 2021). A site's number counts its element's sites in the structure's order.", "Spin–orbit coupling is left out, which can move the gradients at and beside Gd. In our tests it moved some heavy elements' by next to nothing, and Bi's in Bi₂Se₃ by over half.", "The gradient at Ni is less sure than the known error says. In our repeats of gradients over 0.3 × 10²¹ V/m² that passed our other checks, our DFT code's and VASP's sizes differed by over a quarter at 17 of 48 sites of Ni and 12 of 44 of Ir, against 4% of all others.", "The gradient at Gd is less sure than the known error says: in our tests on three metals, Gd's was 0.4 to 1.6 times the measured one.", "The gradients are those of the magnetic state, whose order, uneven filling of the orbitals or slight distortion can give a site a gradient or an asymmetry that the structure's symmetry forbids. Where it makes a site's atoms differ, the largest is given. An NQR line leaves out the hyperfine field of that order, which would split it.", "The remaining notes are on the crystal's structure and ground state.", "r²SCAN can choose the wrong magnetic order in a metal."], "caution": "Some of these results are doubtful; see the notes after them.", "values": {"sites": {"Gd": {"Vzz_1e21_V_per_m2": 6.55, "asymmetry": 0.4, "Vzz_axis": "along b", "isotope": "155Gd", "quadrupole_coupling_size_MHz": 201, "highest_NQR_line_MHz": 103}, "Ni": {"Vzz_1e21_V_per_m2": -0.66, "asymmetry": 0.81, "isotope": "61Ni", "quadrupole_coupling_size_MHz": 2.57, "highest_NQR_line_MHz": 1.42}, "Si1": {"Vzz_1e21_V_per_m2": 2.27, "asymmetry": 0.46}, "Si2": {"Vzz_1e21_V_per_m2": -3.66, "asymmetry": 0.24}}}, "structure": {"cell": {"a": 4.036, "b": 16.328, "c": 3.978}, "sites": [["Gd", "4c", 0, 0.1064, 0.25], ["Ni", "4c", 0, 0.3208, 0.25], ["Si", "4c", 0, 0.4594, 0.25], ["Si", "4c", 0, 0.7502, 0.25]], "relaxed_in": "r²SCAN", "starting_structure": "a calculated one from the Materials Project"}, "ground_state": {"method": "r²SCAN", "program": "our DFT code", "energy_above_hull_meV_per_atom": 0, "magnetic_order": "antiferromagnetic"}, "notes_on_the_results": {"notes": ["At Ni, Si1 and Si2, a coarser mesh of k-points may change the gradient by up to a quarter, or by 0.04 × 10²¹ V/m² where it is small.", "Where the asymmetry is near 1, Vzz's sign and axis say little."]}, "run_times": {"this_property": ["Our DFT code, r²SCAN single point with electric field gradients, 2 runs (8 atoms, spin-polarised): 88 s (1,440 k-points) and 2.4 min (3,072 k-points) on 16 vCPUs (AMD EPYC)."]}}